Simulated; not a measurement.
{"film": "amorphous In₂O₃", "gas": "H₂O", "bond": "In–O", "reaction": "In–O + H₂O → In–OH + H–O", "method": "Plane-wave PAW DFT in VASP 6.6.1, at Γ, in fixed periodic cells with one molecule and no spin. The learned potential PET-MAD, with D3(BJ), proposed paths from each bond's roomiest sides, chose the bonds that DFT repeats, and chose the optimiser's steps. r²SCAN+rVV10 converged every minimum and saddle on its own forces at 400 eV, and relaxed down both sides of each saddle. Vibrations, and the energies that an outcome or a doubt quotes, are also at those settings. The other energies are single points at those structures, at 600 eV and with harder PAW datasets for most non-metals, in r²SCAN+rVV10, r²SCAN, rev-vdW-DF2 and PBE0-D3(BJ), of which the last three may prefer other structures. The top and the products were also tried as a triplet and with opposed spins, in r²SCAN+rVV10.", "cells": "The film is modelled by 6 periodic cells, with no surface, which were chosen from 8 for a low energy and a wide gap. First the learned potential PET-MAD-S 1.6 quenched them from the melt at a median of about 60 K/ps, with springs to keep hot anions from pairing. r²SCAN, in an earlier build of our DFT code, then aged each by keeping whichever of over 100 local disturbances lowered it, and r²SCAN+rVV10 relaxed it to zero stress. This record uses 3 of them, with their atoms relaxed again in VASP.", "atoms_in_a_cell": {"In": 42, "O": 63}, "check_against_measurements": "These reactions missed our check against the literature, which is thin, and covers only H₂O and H₂ at Si–O, Ge–O, Si–Si and Si–N. With zero-point energies, r²SCAN+rVV10's lowest energies of reaction were 0.5 to 1.6 eV under four measured enthalpies, in silica, a sodium silicate and amorphous silicon, with one sign right. That mean error of 1.1 eV, or 530% of their size, misses both our first mark of 35% and the looser 0.3 eV that replaced it. Looking afterwards, we found each measured value between our lowest and typical ones, so these quickly made cells' most strained bonds are probably weaker than those that such measurements see. Only two of three measured orders were right, as H₂ came out harder to free from silicon than from its nitride. Two barriers met their mark of 25% on average, which says little: H₂'s release from silicon was 36% too high, and SiO₂'s typical barrier for H₂O matched a value that a model only extrapolates from the growth of cracks.", "known_errors": "In 14 such reactions of small molecules, all four functionals put the top too low against CCSD(T), by 0.16 to 0.23 eV on average (12 to 18%). So their agreement doesn't bound the error, and a rate may be 10³ to 10⁴ times too high at 25 °C, though tunnelling would raise the true one. Their energies of reaction were 0.03 to 0.05 eV off (4 to 8%). At 26 bonds in films, none of them a sulphide or selenide, our second DFT code agreed in r²SCAN+rVV10 to about 0.01 eV (1 to 2%). So did a 2×2×2 mesh, but for In₂O₃ and silicon's Si–Si, where it was 0.05 to 0.08 eV higher (3 to 13%). The search can miss the molecule's lowest pose near a bond, which leaves a barrier too low. The rest is by the learned potential. In a cell twice as wide, tops moved by 0.05 eV on average (3%) and products by 0.08 eV (13%), mostly down. The choice of random bonds leaves a typical value unsure by about 0.2 eV (11% of a top, and 27% of an energy of reaction), and a lowest value depends on these cells' few most strained bonds. The search is less sure in a film with a metal. In three of six such cases, twice the effort found a top or products 0.3 to 0.4 eV lower (about half the lowest values' mean size). It moved medians by up to 0.4 eV (45% of their mean size) for H₂O, and by up to 1.9 eV (160%) for HBr in Al₂O₃, so a large molecule's typical values in a dense film mean little.", "definitions": "The molecule H–Y splits across one of the film's bonds M–X, to give M–Y and X–H. Here M is In, X is O, and Y is the molecule's O. At a metal, Y usually ends among several cations, of which M is only one and needn't be the nearest, so a film's different bonds can give much the same products. Energies over the free gas include the strain of making room in a cell of fixed volume, which a surface would spare, and which can outweigh the bonds' own energies in a dense film or for a large molecule. The molecule reacts alone, inside the film. A second molecule, a surface, a charge or a radical can lower the barrier greatly. Other reactions, as where H goes to an atom that isn't bonded to M, weren't searched, and may be easier or end lower. These products too may lie lower once they have moved further apart. The top is the path's highest saddle, and the barrier counts from the lowest minimum found before it, which is usually the intact molecule near the bond or bound to M. Its way through the film to that minimum isn't included, and may be the slower step. The potential also proposed other forms of the molecule and of the products near the path's two ends, and the ways between those and the path weren't followed. The energy of reaction is that of the products' lowest form found. Where the film relaxed lower once the gas was taken away, energies count from that. Rates are for one bond, by harmonic transition-state theory, with no tunnelling or back reaction. Only the molecule, M, X and X's own H vibrate, none more softly than 60 cm⁻¹. A prefactor goes with the barrier as given, and so holds the zero-point term. The rate at 1 bar is the rate once there times the chance that a molecule is there, in equilibrium with an ideal gas, and free energies have each gas at 1 bar. The film needn't last at these temperatures.", "search": "The cells have 700 such bonds. The potential searched 24 at random, and 24 more whose tops or products were their cell's lowest in a quicker look at the rest. At the random ones it found other bonds reacting too or instead at 8, products that didn't last at 6, a saddle at 5, the molecule falling apart once it was put there at 3, no path at 1 and the molecule splitting at another bond first at 1. Those counts aren't DFT's.", "summary_eV": {"the lowest top over the free gas": {"r²SCAN+rVV10": 0.05, "r²SCAN": 0.33, "rev-vdW-DF2": 0.4, "PBE0-D3(BJ)": 0.13, "note": "Of the 5 bonds studied, the molecule falls apart with no barrier once it's put there at 2. The lowest start with no barrier lies about 1.3 eV over the free gas, in r²SCAN+rVV10. M and X stay bonded."}, "the barrier at the bond with the lowest top": {"r²SCAN+rVV10": 0.46, "r²SCAN": 0.47, "rev-vdW-DF2": 0.46, "PBE0-D3(BJ)": 0.54, "note": "Of the 5 bonds studied, the molecule falls apart with no barrier once it's put there at 2. M and X stay bonded."}, "the lowest energy of reaction": {"r²SCAN+rVV10": -0.67, "r²SCAN": -0.41, "rev-vdW-DF2": -0.27, "PBE0-D3(BJ)": -0.75, "note": "M and X stay bonded."}, "a typical top over the free gas": {"note": "Of the 3 typical bonds studied, the molecule falls apart with no barrier once it's put there at 2."}, "a typical barrier": {"note": "None is given at a metal, where it would mostly measure dragging a bound molecule from another cation to a crowded bond."}, "a typical energy of reaction": {"r²SCAN+rVV10": 0.56, "r²SCAN": 0.83, "rev-vdW-DF2": 0.97, "PBE0-D3(BJ)": 0.53, "note": "It's over 3 bonds. The potential found a path of this reaction's own at only 8 of 24 random bonds. M and X stay bonded at 2 of them. A doubt at one of them: With the gas taken from the path's start, the film relaxes to a form 0.27 eV over its first, so energies over the bare film may be too high by as much, and the barrier off by as much."}}, "methods_agree_on": {"the sign of the lowest energy of reaction": true, "the sign of a typical energy of reaction": true, "the order of the bonds' tops": true, "the order of their energies of reaction": false}, "bonds": [{"cell": 1, "atoms_M_and_X": [23, 76], "chosen_for": "a low top", "outcome": "The path has one saddle. The barrier counts from another minimum of the molecule's, which lies 0.38 eV under the path's start. With the rest of the film held, the reacting atoms have no unstable vibration at the top, so their softest stands in for it, and any rate is rougher. The products' lowest form is 0.29 eV under the path's own end. M and X stay bonded in the products.", "over_the_free_gas_and_the_bare_film_eV": {"before the top": {"r²SCAN+rVV10": -0.41, "r²SCAN": -0.14, "rev-vdW-DF2": -0.06, "PBE0-D3(BJ)": -0.41}, "top": {"r²SCAN+rVV10": 0.05, "r²SCAN": 0.33, "rev-vdW-DF2": 0.4, "PBE0-D3(BJ)": 0.13}, "products": {"r²SCAN+rVV10": -0.67, "r²SCAN": -0.41, "rev-vdW-DF2": -0.27, "PBE0-D3(BJ)": -0.75}}, "barrier_eV": {"r²SCAN+rVV10": 0.46, "r²SCAN": 0.47, "rev-vdW-DF2": 0.46, "PBE0-D3(BJ)": 0.54}, "r²SCAN+rVV10": {"zero-point_energies_to_add_eV": {"before the top": 0.08, "top": 0.09, "products": 0.06}, "bare_film": {"M's_neighbours_Å": "O 2.02, O 2.08, O 2.14, O 2.21, O 2.35, O 2.57", "X's_neighbours_Å": "In 2.02, In 2.09, In 2.11", "angles_at_X_from_M_degrees": [98, 138], "distances_Å": {"M–X": 2.02}, "Bader_charges": {"M": 1.89, "X": -1.27}, "gap_at_Γ_eV": {"r²SCAN+rVV10": 1.13, "PBE0-D3(BJ)": 2.84}}, "before the top": {"distances_Å": {"M–X": 2.02, "M–Y": 2.34, "Y–H": 1.0, "X–H": 2.38}, "Bader_charges": {"M": 1.92, "X": -1.27, "Y": -1.32, "H": 0.63}, "Y's_neighbours_Å": "H 1.00, H 1.17, In 2.21, In 2.34", "other_bonds_changed": {"made": {"In–O(Y)": 1}}, "gap_at_Γ_eV": {"r²SCAN+rVV10": 1.16, "PBE0-D3(BJ)": 2.87}}, "top": {"distances_Å": {"M–X": 2.13, "M–Y": 2.37, "Y–H": 1.47, "X–H": 1.03}, "Bader_charges": {"M": 1.93, "X": -1.34, "Y": -1.28, "H": 0.65}, "other_bonds_changed": {"made": {"In–O(Y)": 1}}, "gap_at_Γ_eV": {"r²SCAN+rVV10": 1.16, "PBE0-D3(BJ)": 2.89}}, "products": {"distances_Å": {"M–X": 2.08, "M–Y": 2.2, "Y–H": 3.19, "X–H": 1.05}, "Bader_charges": {"M": 1.92, "X": -1.32, "Y": -1.34, "H": 0.65}, "Y's_neighbours_Å": "H 1.05, In 2.20, In 2.29, In 2.37", "other_bonds_changed": {"made": {"In–O": 3, "In–O(Y)": 2}, "parted": {"In–O": 3}}, "gap_at_Γ_eV": {"r²SCAN+rVV10": 1.22, "PBE0-D3(BJ)": 2.94}}, "atoms_about_M_at_the_top_Å": "In(M) 0.00 0.00 0.00; O -1.59 -1.09 0.71; O 0.45 1.09 1.77; O(X) 1.91 0.60 -0.72; O -0.23 -1.24 -1.78; H(H) 1.41 1.50 -0.75; O(Y) 0.12 2.11 -1.07; O 1.33 -1.44 1.34; O -2.06 1.88 0.22; H -0.11 2.83 -0.47; In 3.11 -0.90 0.25; O 1.53 3.49 0.74; In 2.91 0.94 -2.61; O 1.13 1.66 -3.52; In -0.46 2.92 -2.97; O 4.00 1.06 1.17; O 4.32 -0.16 -1.36; O 3.68 2.69 -1.68; In 2.37 4.23 -0.95; O 0.85 4.50 -2.36", "rates": {"25 °C": {"log10_prefactor_per_s": 12.5, "log10_rate_once_there_per_s": 4.7, "log10_rate_at_1_bar_per_s": 2.5, "its_range_over_the_methods": [-3.4, 2.5], "free_energy_of_reaction_eV": -0.15}, "400 °C": {"log10_prefactor_per_s": 12.9, "log10_rate_once_there_per_s": 9.4, "log10_rate_at_1_bar_per_s": 3.3, "its_range_over_the_methods": [0.7, 3.3], "free_energy_of_reaction_eV": 0.54}, "900 °C": {"log10_prefactor_per_s": 13.1, "log10_rate_once_there_per_s": 11.1, "log10_rate_at_1_bar_per_s": 3.8, "its_range_over_the_methods": [2.3, 3.8], "free_energy_of_reaction_eV": 1.42}}}}, {"cell": 2, "atoms_M_and_X": [11, 95], "chosen_for": "a low top and low products", "outcome": "The path has one saddle. The molecule rests on another atom than M, and the barrier includes its move from there, where it may split more easily. With the rest of the film held, the reacting atoms have no unstable vibration at the top, so their softest stands in for it, and any rate is rougher. The products' lowest form is 0.77 eV under the path's own end. M and X stay bonded in the products.", "over_the_free_gas_and_the_bare_film_eV": {"before the top": {"r²SCAN+rVV10": 0.13, "r²SCAN": 0.41, "rev-vdW-DF2": 0.44, "PBE0-D3(BJ)": 0.2}, "top": {"r²SCAN+rVV10": 0.23, "r²SCAN": 0.51, "rev-vdW-DF2": 0.58, "PBE0-D3(BJ)": 0.27}, "products": {"r²SCAN+rVV10": -0.64, "r²SCAN": -0.35, "rev-vdW-DF2": -0.31, "PBE0-D3(BJ)": -0.53}}, "barrier_eV": {"r²SCAN+rVV10": 0.11, "r²SCAN": 0.1, "rev-vdW-DF2": 0.14, "PBE0-D3(BJ)": 0.07}, "r²SCAN+rVV10": {"zero-point_energies_to_add_eV": {"before the top": 0.07, "top": 0.05, "products": 0.12}, "bare_film": {"M's_neighbours_Å": "O 2.04, O 2.07, O 2.14, O 2.19, O 2.25", "X's_neighbours_Å": "In 2.05, In 2.07, In 2.12", "angles_at_X_from_M_degrees": [90, 143], "distances_Å": {"M–X": 2.07}, "Bader_charges": {"M": 1.91, "X": -1.28}, "gap_at_Γ_eV": {"r²SCAN+rVV10": 1.03, "PBE0-D3(BJ)": 2.79}}, "before the top": {"distances_Å": {"M–X": 2.22, "M–Y": 3.06, "Y–H": 1.07, "X–H": 1.34}, "Bader_charges": {"M": 1.87, "X": -1.29, "Y": -1.34, "H": 0.62}, "Y's_neighbours_Å": "H 1.05, H 1.07, In 2.12", "other_bonds_changed": {"made": {"In–O(Y)": 1}}, "gap_at_Γ_eV": {"r²SCAN+rVV10": 1.01, "PBE0-D3(BJ)": 2.79}}, "top": {"distances_Å": {"M–X": 2.35, "M–Y": 2.61, "Y–H": 1.3, "X–H": 1.07}, "Bader_charges": {"M": 1.89, "X": -1.32, "Y": -1.34, "H": 0.62}, "other_bonds_changed": {"made": {"In–O(Y)": 1}}, "gap_at_Γ_eV": {"r²SCAN+rVV10": 0.99, "PBE0-D3(BJ)": 2.78}}, "products": {"distances_Å": {"M–X": 2.33, "M–Y": 2.22, "Y–H": 3.38, "X–H": 0.98}, "Bader_charges": {"M": 1.92, "X": -1.3, "Y": -1.31, "H": 0.62}, "Y's_neighbours_Å": "H 1.01, In 2.19, In 2.22, In 2.45", "other_bonds_changed": {"made": {"In–O(Y)": 2}}, "gap_at_Γ_eV": {"r²SCAN+rVV10": 1.02, "PBE0-D3(BJ)": 2.79}}, "atoms_about_M_at_the_top_Å": "In(M) 0.00 0.00 0.00; O 1.04 1.65 -0.60; O 1.58 -1.16 0.81; O -1.82 0.90 -0.65; O -1.11 -0.59 1.73; H(H) 0.02 -1.91 -1.10; O(X) -0.86 -2.12 -0.53; O(Y) 1.11 -1.60 -1.74; H 1.36 -0.77 -2.30; In -0.07 -2.61 1.43; O 1.67 0.20 -3.26; In 2.69 -2.45 -0.65; O -1.43 -1.76 -3.33; O 1.48 -3.83 0.53; In -1.12 -3.48 -2.20; O 0.69 -4.51 -2.30; O 3.47 -2.74 -2.66", "rates": {"25 °C": {"log10_prefactor_per_s": 13.0, "log10_rate_once_there_per_s": 11.2, "log10_rate_at_1_bar_per_s": -0.1, "its_range_over_the_methods": [-5.9, -0.1], "free_energy_of_reaction_eV": -0.05}, "400 °C": {"log10_prefactor_per_s": 12.9, "log10_rate_once_there_per_s": 12.1, "log10_rate_at_1_bar_per_s": 1.9, "its_range_over_the_methods": [-0.6, 1.9], "free_energy_of_reaction_eV": 0.62}, "900 °C": {"log10_prefactor_per_s": 12.9, "log10_rate_once_there_per_s": 12.5, "log10_rate_at_1_bar_per_s": 2.8, "its_range_over_the_methods": [1.3, 2.8], "free_energy_of_reaction_eV": 1.49}}}, "doubts": ["Some of these results are doubtful; see the notes after them."], "notes_on_the_results": {"doubts": ["The path's own end is only 0.08 eV under its top, so the way on to the products' lowest form may pass higher."]}}, {"cell": 3, "atoms_M_and_X": [27, 76], "chosen_for": "being typical", "outcome": "The path has one saddle. The barrier counts from another minimum of the molecule's, which lies 0.48 eV under the path's start. The molecule rests on another atom than M, and the barrier includes its move from there, where it may split more easily. With the rest of the film held, the reacting atoms have no unstable vibration at the top, so their softest stands in for it, and any rate is rougher. The products' lowest form is 0.11 eV under the path's own end.", "over_the_free_gas_and_the_bare_film_eV": {"before the top": {"r²SCAN+rVV10": -0.07, "r²SCAN": 0.18, "rev-vdW-DF2": 0.52, "PBE0-D3(BJ)": -0.21}, "top": {"r²SCAN+rVV10": 1.25, "r²SCAN": 1.49, "rev-vdW-DF2": 1.74, "PBE0-D3(BJ)": 0.99}, "products": {"r²SCAN+rVV10": 0.39, "r²SCAN": 0.69, "rev-vdW-DF2": 0.63, "PBE0-D3(BJ)": 0.54}}, "barrier_eV": {"r²SCAN+rVV10": 1.33, "r²SCAN": 1.32, "rev-vdW-DF2": 1.22, "PBE0-D3(BJ)": 1.2}, "r²SCAN+rVV10": {"zero-point_energies_to_add_eV": {"before the top": 0.12, "top": 0.11, "products": 0.12}, "bare_film": {"M's_neighbours_Å": "O 2.04, O 2.11, O 2.23, O 2.23, O 2.23, O 2.38", "X's_neighbours_Å": "In 2.11, In 2.15, In 2.23, In 2.30", "angles_at_X_from_M_degrees": [101, 103, 114], "distances_Å": {"M–X": 2.23}, "Bader_charges": {"M": 1.95, "X": -1.26}, "gap_at_Γ_eV": {"r²SCAN+rVV10": 1.18, "PBE0-D3(BJ)": 2.91}}, "before the top": {"distances_Å": {"M–X": 2.18, "M–Y": 2.96, "Y–H": 1.0, "X–H": 1.61}, "Bader_charges": {"M": 1.91, "X": -1.29, "Y": -1.32, "H": 0.62}, "Y's_neighbours_Å": "H 1.00, H 1.00, In 2.19", "other_bonds_changed": {"made": {"In–O": 11, "In–O(Y)": 1, "In–O(X)": 1}, "parted": {"In–O": 11, "In–O(X)": 1, "In(M)–O": 1}}, "gap_at_Γ_eV": {"r²SCAN+rVV10": 1.24, "PBE0-D3(BJ)": 2.98}}, "top": {"distances_Å": {"M–X": 2.71, "M–Y": 2.29, "Y–H": 1.42, "X–H": 1.0}, "Bader_charges": {"M": 1.96, "X": -1.32, "Y": -1.33, "H": 0.65}, "other_bonds_changed": {"made": {"In–O": 1, "In–O(Y)": 1}, "parted": {"In–O": 6, "In–O(X)": 1}}, "gap_at_Γ_eV": {"r²SCAN+rVV10": 1.07, "PBE0-D3(BJ)": 2.86}}, "products": {"distances_Å": {"M–X": 4.25, "M–Y": 2.37, "Y–H": 2.49, "X–H": 0.98}, "Bader_charges": {"M": 1.93, "X": -1.28, "Y": -1.32, "H": 0.63}, "Y's_neighbours_Å": "H 1.00, In 2.20, In 2.23, In 2.37", "other_bonds_changed": {"made": {"In–O": 7, "In–O(Y)": 2}, "parted": {"In–O(X)": 1, "In–O": 6}}, "gap_at_Γ_eV": {"r²SCAN+rVV10": 1.12, "PBE0-D3(BJ)": 2.83}}, "atoms_about_M_at_the_top_Å": "In(M) 0.00 0.00 0.00; O 0.61 -1.20 -1.64; O -2.10 0.32 0.06; O -0.70 -2.05 0.55; O 1.68 -0.94 1.15; O(Y) -0.33 1.86 1.29; H(H) 1.09 1.83 1.28; O 0.88 1.54 -1.79; O(X) 1.99 1.61 0.89; H -0.91 1.68 2.11; In 2.31 2.70 -0.77; In 2.74 0.42 2.44; O -1.79 1.38 3.25; In -0.25 3.97 1.08; O -1.96 3.65 -0.20; O 1.21 4.40 -0.22; O 1.83 1.45 3.99; O 4.27 1.71 -0.70; O 4.19 1.99 2.35", "rates": {"25 °C": {"log10_prefactor_per_s": 12.8, "log10_rate_once_there_per_s": -9.6, "log10_rate_at_1_bar_per_s": -18.1, "its_range_over_the_methods": [-26.3, -13.7], "free_energy_of_reaction_eV": 0.97}, "400 °C": {"log10_prefactor_per_s": 12.7, "log10_rate_once_there_per_s": 2.7, "log10_rate_at_1_bar_per_s": -5.9, "its_range_over_the_methods": [-9.5, -3.9], "free_energy_of_reaction_eV": 1.63}, "900 °C": {"log10_prefactor_per_s": 12.6, "log10_rate_once_there_per_s": 6.9, "log10_rate_at_1_bar_per_s": -1.6, "its_range_over_the_methods": [-3.7, -0.5], "free_energy_of_reaction_eV": 2.47}}}, "doubts": ["Some of these results are doubtful; see the notes after them."], "notes_on_the_results": {"doubts": ["With the gas taken from the path's start, the film relaxes to a form 0.27 eV over its first, so energies over the bare film may be too high by as much, and the barrier off by as much."]}}, {"cell": 3, "atoms_M_and_X": [29, 62], "chosen_for": "being typical", "outcome": "Once put beside the bond, the molecule falls apart with no barrier. It was let go from a structure that the potential had relaxed with the molecule held together, which is no minimum, and which r²SCAN+rVV10 at 400 eV puts about 1.3 eV over the free gas. M and X stay bonded in the products.", "over_the_free_gas_and_the_bare_film_eV": {"products": {"r²SCAN+rVV10": 0.53, "r²SCAN": 0.78, "rev-vdW-DF2": 0.98, "PBE0-D3(BJ)": 0.38}}, "r²SCAN+rVV10": {"zero-point_energies_to_add_eV": {"products": 0.15}, "film_relaxed_lower_by_eV": 0.04, "bare_film": {"M's_neighbours_Å": "O 2.11, O 2.13, O 2.13, O 2.15, O 2.31", "X's_neighbours_Å": "In 2.14, In 2.15, In 2.23, In 2.26", "angles_at_X_from_M_degrees": [96, 102, 110], "distances_Å": {"M–X": 2.15}, "Bader_charges": {"M": 1.91, "X": -1.28}, "gap_at_Γ_eV": {"r²SCAN+rVV10": 1.07, "PBE0-D3(BJ)": 2.83}}, "products": {"distances_Å": {"M–X": 2.32, "M–Y": 2.16, "Y–H": 2.14, "X–H": 0.99}, "Bader_charges": {"M": 1.95, "X": -1.29, "Y": -1.3, "H": 0.62}, "Y's_neighbours_Å": "H 0.98, In 2.14, In 2.16, In 2.47", "other_bonds_changed": {"made": {"In–O": 4, "In(M)–O": 1, "In–O(Y)": 1}, "parted": {"In–O": 6, "In(M)–O": 1, "In–O(X)": 1}}, "gap_at_Γ_eV": {"r²SCAN+rVV10": 1.06, "PBE0-D3(BJ)": 2.82}}, "atoms_about_M_in_the_products_Å": "In(M) 0.00 0.00 0.00; O -1.48 1.02 -1.12; O -0.20 -0.60 2.05; O(Y) 2.10 -0.22 0.48; O 1.01 1.83 -0.71; O -1.25 -1.85 -0.26; O(X) 1.27 -1.32 -1.42; H 2.27 0.50 1.13; H(H) 1.85 -1.88 -0.85; In 2.48 0.59 -1.82; In -0.26 -2.67 -1.91; O -0.82 -0.95 -3.21; In 3.72 -1.27 1.39; O 3.38 0.55 2.48; O 3.97 1.50 -0.63; O 0.15 -4.30 -0.44; O 2.65 -3.44 -0.16; O 2.34 -0.47 -3.68; O 1.17 -3.76 -3.08", "rates": {"25 °C": {"free_energy_of_reaction_eV": 1.13}, "400 °C": {"free_energy_of_reaction_eV": 1.79}, "900 °C": {"free_energy_of_reaction_eV": 2.63}}}}, {"cell": 3, "atoms_M_and_X": [42, 62], "chosen_for": "being typical", "outcome": "Once put beside the bond, the molecule falls apart with no barrier. It was let go from a structure that the potential had relaxed with the molecule held together, which is no minimum, and which r²SCAN+rVV10 at 400 eV puts about 1.6 eV over the free gas. The products' lowest form is 0.15 eV under the path's own end. M and X stay bonded in the products.", "over_the_free_gas_and_the_bare_film_eV": {"products": {"r²SCAN+rVV10": 0.75, "r²SCAN": 1.01, "rev-vdW-DF2": 1.29, "PBE0-D3(BJ)": 0.66}}, "r²SCAN+rVV10": {"zero-point_energies_to_add_eV": {"products": 0.11}, "film_relaxed_lower_by_eV": 0.13, "bare_film": {"M's_neighbours_Å": "O 2.13, O 2.16, O 2.18, O 2.19, O 2.19, O 2.23", "X's_neighbours_Å": "In 2.11, In 2.15, In 2.19, In 2.26", "angles_at_X_from_M_degrees": [98, 106, 108], "distances_Å": {"M–X": 2.19}, "Bader_charges": {"M": 1.96, "X": -1.28}, "gap_at_Γ_eV": {"r²SCAN+rVV10": 1.17, "PBE0-D3(BJ)": 2.93}}, "products": {"distances_Å": {"M–X": 2.24, "M–Y": 2.58, "Y–H": 2.98, "X–H": 0.99}, "Bader_charges": {"M": 1.97, "X": -1.31, "Y": -1.36, "H": 0.64}, "Y's_neighbours_Å": "H 0.99, In 2.21, In 2.27, In 2.58", "other_bonds_changed": {"made": {"In–O": 6, "In–O(Y)": 2}, "parted": {"In–O(X)": 1, "In–O": 4}}, "gap_at_Γ_eV": {"r²SCAN+rVV10": 1.11, "PBE0-D3(BJ)": 2.87}}, "atoms_about_M_in_the_products_Å": "In(M) 0.00 0.00 0.00; O -0.07 -1.20 -1.76; O 1.39 1.01 1.27; O -1.08 1.26 -1.44; O -1.55 0.97 1.24; O(X) -0.44 -1.55 1.56; O 2.06 0.17 -1.11; O(Y) -2.28 -1.09 -0.50; H(H) -0.37 -2.50 1.29; In -2.54 -0.83 1.74; In -1.95 -0.41 -2.58; In -2.87 1.73 -0.36; H -3.02 -1.74 -0.61; O 2.39 -2.05 1.64; In 1.07 -1.88 3.21; O -4.21 0.17 0.80; O -3.78 0.72 -2.15; O 0.26 -4.10 1.80; O -4.32 -2.60 -0.81; In -5.11 -0.48 -1.05", "rates": {"25 °C": {"free_energy_of_reaction_eV": 1.32}, "400 °C": {"free_energy_of_reaction_eV": 1.96}, "900 °C": {"free_energy_of_reaction_eV": 2.79}}}}], "run_times": ["r²SCAN+rVV10 relaxation of the film alone, in VASP, 3 runs (105 atoms): 476 to 621 s each on 16 vCPUs (Intel Xeon).", "a search for the reaction's paths with the learned potential PET-MAD and D3(BJ), 3 runs (108 atoms): 5,941 to 7,165 s each on 8 vCPUs (AMD EPYC).", "r²SCAN+rVV10 search for the saddle and its two sides, in VASP, with the learned potential PET-MAD choosing the steps, 5 runs (108 atoms): 2,765 to 8,514 s each on 16 vCPUs (AMD EPYC).", "r²SCAN+rVV10 relaxation of the products, in VASP, with the learned potential PET-MAD choosing the steps, 5 runs (108 atoms): 599 to 2,590 s each on 16 vCPUs (AMD EPYC, Intel Xeon).", "single points in r²SCAN+rVV10, then rev-vdW-DF2, then r²SCAN, then PBE0-D3(BJ), in VASP, 17 runs (3 to 108 atoms): 158 to 13,905 s each on 16 vCPUs (AMD EPYC, Intel Xeon).", "r²SCAN+rVV10 vibrations of the reacting atoms, by finite differences, in VASP, 16 runs (105 to 108 atoms): 1,509 to 5,630 s each on 16 vCPUs (AMD EPYC, Intel Xeon).", "r²SCAN+rVV10 single points with no spin, opposed spins and as a triplet, in VASP, 8 runs (108 atoms): 2,396 to 3,891 s each on 16 vCPUs (AMD EPYC, Intel Xeon).", "r²SCAN+rVV10 relaxation of the film once the gas is taken out, in VASP, with the learned potential PET-MAD choosing the steps, 6 runs (105 atoms): 980 to 18,699 s each on 16 vCPUs (AMD EPYC, Intel Xeon).", "r²SCAN+rVV10 relaxation and vibrations of the free gas, in VASP (3 atoms): 507 s on 16 vCPUs (Intel Xeon)."]}